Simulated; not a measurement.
{"formula": "WICl3", "space_group": "C2/m", "property": "refractive index and optical absorption", "method": {"name": "r²SCAN+U+rVV10 by independent particles, moved to HSE06's gap, without excitons, local fields, phonons or spin–orbit coupling", "program": "dft", "known_error": "We have no test on magnets, and in our tests on 54 other crystals with direct gaps over 1.2 eV, it missed the refractive index measured below the gap by 3% on average."}, "notes": ["Spin–orbit coupling, which is left out, may change the gap and this spectrum.", "The onsets share the error of HSE06's gap. In our one test on a magnet of a 4d or 5d metal HSE06's gap was about 2 eV wider than the measured one, and in 44 magnetic insulators of 3d metals it missed by 0.7 eV on average.", "The remaining notes are on the crystal's structure and ground state.", "The magnetic orders were compared without spin–orbit coupling, which is strong on W, and can change which is lowest.", "r²SCAN+U+rVV10 can choose the wrong magnetic order, or give one to a crystal that really has none.", "With a U, an order of the d orbitals can distort a crystal far more than it really does."], "caution": "The crystal's structure or ground state is in some doubt; see the notes after the results.", "structure": {"cell": {"a": 12.141, "b": 8.112, "c": 7.601, "beta": 130.59}, "sites": [["W", "4i", 0.0009, 0, -0.235], ["I", "4i", 0.2095, 0, 0.7164], ["Cl", "4i", 0.1856, 0, 0.1868], ["Cl", "8j", 0.0039, 0.2861, 0.2459]], "relaxed_in": "r²SCAN+U+rVV10 (U = 3 eV on W)", "starting_structure": "a calculated one from the Open Quantum Materials Database"}, "values": {"refractive_index_at_long_wavelengths": 2.3, "electronic_permittivity": 5.27, "refractive_index_at_589_nm": 2.26, "refractive_index_at_589_nm_by_polarisation": {"at 58° from c": 2.0, "at 18° from a": 2.3, "nearly perpendicular to the ac plane": 2.47}, "birefringence_at_long_wavelengths": 0.22, "birefringence_at_589_nm": 0.465, "abbe_number": null, "onset_of_direct_absorption_at_1_per_μm_eV": 1.32, "onset_above_band_gap_eV": 0.15, "onset_of_direct_absorption_at_10_per_μm_eV": 2.88, "direct_absorption_at_589_nm_per_μm": 6.7, "efficiency_of_an_ideal_solar_cell_0.5_μm_thick_by_direct_absorption_percent": 27.7}, "ground_state": {"method": "r²SCAN+U+rVV10", "program": "dft", "energy_above_hull_meV_per_atom": 116, "magnetic_order": "antiferromagnetic"}, "notes_on_the_results": {"notes": ["Every transition is moved down by 0.03 eV, which makes the least direct gap 1.20 eV, as in HSE06. The band gap in HSE06 is 1.17 eV, and without phonons nothing is absorbed between the two.", "The transition across r²SCAN+U+rVV10's least direct gap is weak: its Kane energy 2|p|²/m is 0.03 eV, as a mean over polarisations. The first transition at that point whose mean Kane energy is 1 eV or more lies 2.63 eV higher.", "Some polarisation reaches 1 per μm at 1.21 eV, and at 2.64 eV all of them do, a spread of 1.43 eV. The first polarisation lies at 65° from a and the last at 13° from a, 77° apart.", "Up to 8 eV, the mean ε₂, smoothed by 0.1 eV, has peaks of 1.6 at 2.0 eV, 4.7 at 5.1 eV and 4.4 at 6.2 eV.", "Light of 589 nm lies above the direct gap, so the index there is the real part of a complex one, which we haven't tested and which can change fast with the wavelength. The mean index doesn't rise from 656 nm to 486, where it is 2.56 and 2.43, so it has no Abbe number.", "Sunlight (AM1.5G) offers 41.3 mA/cm² above the band gap of 1.17 eV, of which a film 500 nm thick on a mirror, with no reflection at its front, absorbs 34.4. With only the radiative loss of a perfect absorber with that gap, a film's efficiency would be 27.7%.", "In a magnet one shift for all transitions is crude, and those within an ion's own shell, which colour many such crystals, are missing. Local fields would lower the index and the absorption most for light polarised perpendicular to its chains. If p, d or f levels of W and I form a band edge, spin–orbit coupling mixes them, which can brighten a weak or forbidden transition, though not one that parity forbids, and can shrink the spread between polarisations.", "The remaining notes are on the crystal's structure and ground state.", "A U works against bonds between atoms of Mo or W, and favours moments in their place. In this crystal, atoms of Mo or W have moments, and their polyhedra share edges or faces. Not all such neighbours really bond. But if these do, their moments, their couplings and the gap may be false, and a form with shorter bonds may be more stable.", "The gap in r²SCAN+U+rVV10 may be too narrow, but a U on Mo or W can also open a gap in a crystal that is really a metal."]}, "run_times": {"this_property": ["HSE06 single point with band energies, 2 runs (20 atoms, 12 k-points, bands at 7 k-points, spin-polarised): 34 s to 2.0 min each on 16 vCPUs.", "PBEsol+U single point, 2 runs (20 atoms, 4 k-points, spin-polarised): 8 to 9 s each on 4 vCPUs (Intel Xeon).", "PBEsol+U search for the lowest filling of the orbitals (20 atoms, 4 k-points, spin-polarised, light settings): 99 s on 4 vCPUs (Intel Xeon).", "r²SCAN+U+rVV10 single point with independent-particle optics (20 atoms, 80 k-points, 40-point k-mesh for the optics, 225 bands, k·p interpolation between the k-points, spin-polarised): 3.7 min on 16 vCPUs (Intel Xeon).", "r²SCAN+U+rVV10 single point with independent-particle optics (20 atoms, 80 k-points, 1 k-point for the optics, 52 empty bands, spin-polarised): 1.8 min on 16 vCPUs (Intel Xeon).", "Together these used 2.3 vCPU-hours."]}}